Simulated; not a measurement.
{"formula": "V8Zn", "space_group": "I4/mmm", "property": "a calculation that gave no result", "of": {"calculation": "a slab", "settings": {"faces": 3, "most_electrons": 2100, "hybrid_electrons": 1200, "states": true, "thickness": 12, "hybrid": false}, "face": "(1 0 1)", "cut": "2 of 2"}, "method": {"name": "a slab, for the crystal as relaxed in r²SCAN", "program": "dft"}, "caution": "Some of these results are doubtful; see the notes after them.", "structure": {"cell": {"a": 8.881, "c": 3.077}, "sites": [["V", "8h", 0.33, 0.33, 0], ["V", "8i", 0.3345, 0, 0], ["Zn", "2a", 0, 0, 0]], "relaxed_in": "r²SCAN", "starting_structure": "a calculated one from the Alexandria database"}, "ground_state": {"method": "r²SCAN", "program": "dft", "energy_above_hull_meV_per_atom": 13, "magnetic_order": "antiferromagnetic"}, "notes_on_the_results": {"notes": ["Those differ slightly, which adds to the error of any difference between the runs, and can by itself fail a check.", "The slab of (1 0 1) gave no values. A run needed more time or memory than it was given.", "The remaining notes are on the crystal's structure and ground state.", "DFT often gives a metal weak moments that the real one lacks, so this one's may not be real.", "In its magnetic order, a distortion strains the crystal by up to 0.6%, which is averaged out in the structure that is given."]}, "run_times": {"this_calculation": ["The learned potential PET-OMat, first guess at the structure, which DFT may not use (18 atoms): 6 s on 4 vCPUs (AMD EPYC).", "The learned potential PET-OMat, screening and relaxations of candidate slabs, 4 runs: from 49 s (at most 96 atoms, 1 face) to 2.4 min (at most 96 atoms, 9 faces) on 16 vCPUs (AMD EPYC), summing to 5.7 min.", "r²SCAN relaxation in a fixed cell, 2 runs (36 atoms, 36 k-points, spin-polarised, cell with vacuum): 6.3 min (7 steps) and 7.6 min (6 steps) on 16 vCPUs (Intel Xeon).", "r²SCAN single point, 6 runs (spin-polarised): from 2.7 min (18 atoms, 891 k-points) to 14 min (54 atoms, 63 k-points, cell with vacuum) on 16 vCPUs, summing to 33 min.", "r²SCAN relaxation in a fixed cell (54 atoms, 30 k-points, spin-polarised, cell with vacuum, 6 steps): 2.4 h on 16 vCPUs (Intel Xeon).", "r²SCAN relaxation in a fixed cell, unfinished (72 atoms, 20 k-points, spin-polarised, cell with vacuum): 5.0 h on 16 vCPUs (Intel Xeon).", "Together these used 133 vCPU-hours."]}}